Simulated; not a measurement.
{"formula": "YCrIrO6", "space_group": "P-31c", "property": "dielectric response", "method": {"name": "r²SCAN+U (U = 1 eV on Cr) finite displacements for the vibrations and the Born charges, by forces and Berry phases, and HSE06 perturbation theory for the electronic permittivity, at 0 K, in its magnetic order", "program": "dft", "known_error": "In our tests of this method on magnetic insulators in which HSE06 gave a value, most of them with a U, the electronic permittivity was typically 5% from the measured one (12 crystals, whose mean errors reached 10%), and the static one typically 7% (15, many measured at room temperature, whose mean errors reached 21%), but no tested crystal had a moment on a 4d or 5d metal."}, "notes": ["Perturbation theory here doesn't take r²SCAN with spin, so the electronic permittivity is HSE06's, on the same structure.", "The indices and the reflectance, at normal incidence, hold well below the gap and above the vibrations, and the polarisability is by Clausius and Mossotti's relation. A single permittivity is a mean over directions, and the single index and the reflectance follow from the mean electronic permittivity. The principal indices are listed lowest first, and the birefringence is their spread.", "Tensors have x along a and y in the plane of a and b, and a Born tensor is that of the atom at its site's listed position, with a row for each direction of the field.", "The listed frequencies are harmonic, at Γ and transverse, with each degenerate set given once. Stability away from Γ wasn't calculated.", "The values leave out spin–orbit coupling.", "The remaining notes are on the crystal's structure and ground state.", "The magnetic orders were compared without spin–orbit coupling, which is strong on Ir, and can change which is lowest.", "r²SCAN+U can choose the wrong magnetic order, or give one to a crystal that really has none."], "caution": "Some of these results are doubtful; see the notes after them.", "structure": {"cell": {"a": 5.083, "c": 9.688}, "sites": [["Y", "2b", 0, 0, 0], ["Cr", "2c", "1/3", "2/3", 0.25], ["Ir", "2d", "2/3", "1/3", 0.25], ["O", "12i", 0.0027, 0.3631, 0.6405]], "relaxed_in": "r²SCAN+U (U = 1 eV on Cr)", "starting_structure": "a calculated one from the Open Quantum Materials Database"}, "values": {"static_permittivity": 20.8, "electronic_permittivity": 7.28, "ionic_permittivity": 13.5, "refractive_index": 2.7, "principal_refractive_indices": [2.313, 2.872, 2.872], "birefringence": 0.559, "reflectance_below_the_gap": 0.211, "electronic_polarisability_Å3_per_formula_unit": 17.5, "static_permittivity_tensor": [[19.2, 0, 0], [0, 19.2, 0], [0, 0, 23.8]], "electronic_permittivity_tensor": [[8.25, 0, 0], [0, 8.25, 0], [0, 0, 5.35]], "born_charges_e": [{"site": "Y", "mean": 4.6, "tensor": [[3.72, -1.58, 0], [1.58, 3.72, 0], [0, 0, 6.36]]}, {"site": "Cr", "mean": 3.1, "tensor": [[3.53, 0, 0], [0, 3.53, 0], [0, 0, 2.24]]}, {"site": "Ir", "mean": 6.16, "tensor": [[6.83, 0, 0], [0, 6.83, 0], [0, 0, 4.83]]}, {"site": "O", "mean": -2.31, "tensor": [[-2.57, -1.54, -1.24], [0, -2.13, -1.01], [0.23, -1.15, -2.24]]}], "infrared_active_frequencies_cm-1": [132, 142, 164, 202, 215, 286, 304, 335, 456, 460, 486, 564, 570, 585], "permittivity_that_each_adds": [0.49, 4.31, 2.26, 0.14, 0.01, 0.44, 0.5, 0.55, 0.61, 1.69, 0.22, 0.66, 1.5, 0.12], "other_optical_frequencies_cm-1": [92, 118, 209, 219, 245, 319, 320, 348, 349, 379, 476, 483, 503, 528, 528, 599, 600, 686, 711, 717], "highest_polar_longitudinal_frequency_cm-1": 715}, "ground_state": {"method": "r²SCAN+U", "program": "dft", "energy_above_hull_meV_per_atom": 46, "magnetic_order": "antiferromagnetic"}, "notes_on_the_results": {"notes": ["Of the 13.5 that the ions add to the mean permittivity, 4.31 comes from the vibration at 142 cm⁻¹ (kinetic energy 62% Y and 33% O), 2.26 from that at 164 cm⁻¹ (78% Y and 14% Ir) and 1.69 from that at 460 cm⁻¹ (91% O). The lowest vibration that adds 0.1 or more is at 132 cm⁻¹ (95% Y), and adds 0.49. The polar vibrations' mean frequency, weighted by what each adds and taken over inverse squares, is 192 cm⁻¹.", "The lowest optical vibration's kinetic energy is 62% Ir, 24% O and 14% Cr, and the highest one's 100% O.", "Where the gap without exact exchange is narrow or closed, as it is here, HSE06's electronic permittivity can be far off.", "Whether it has a gap depends on its magnetic state, since it is a metal in at least one other that was tried.", "The structure's symmetry forbids piezoelectricity.", "For comparison, the crystal was relaxed again and calculated wholly in PBEsol, with a U of 2.8 eV on Cr and 2.5 eV on Ir. Its volume there is 1.1% smaller. Its gap on the k-mesh is then 0.41 eV. That gives a mean electronic permittivity of 12.58 and a static one of 26.1, with the lowest vibration at 91 cm⁻¹. That relaxation, and any run in PBEsol with phonons or Berry phases, count in this record's times, but not in its values.", "The remaining notes are on the crystal's structure and ground state.", "The crystal has moments on Ir, which has no U, and in our tests on such compounds the gap in r²SCAN+U was typically a third of HSE06's."]}, "run_times": {"this_property": ["r²SCAN+U finite-difference Γ-point phonons with their ground state (18 atoms, 256 k-points, spin-polarised): 4.8 min on 16 vCPUs (AMD EPYC).", "r²SCAN+U single point with Berry-phase polarisation, 10 runs (18 atoms, 256 k-points, spin-polarised): 8 s to 2.0 min each on 16 vCPUs, summing to 12 min.", "HSE06 single point (18 atoms, 48 k-points, spin-polarised): 75 s on 16 vCPUs (Intel Xeon).", "HSE06 DFPT permittivity and Born charges with their ground state (18 atoms, 48 k-points, further k-points of its own for the field's response, spin-polarised): 5.3 min on 32 vCPUs (Intel Xeon).", "PBEsol+U single point, 13 runs (18 atoms, spin-polarised): from 7 s to 32 s (both of those: 48 k-points) on 4 vCPUs (AMD EPYC), summing to 4.0 min.", "PBEsol+U search for the lowest filling of the orbitals, 2 runs (18 atoms, spin-polarised, light settings): 9 s (12 k-points) and 9 s (18 k-points) on 4 vCPUs (AMD EPYC).", "PBEsol+U relaxation (18 atoms, 108 k-points, spin-polarised, 5 steps): 12 s on 16 vCPUs (AMD EPYC).", "PBEsol+U single point with band energies, 3 runs (18 atoms, 256 k-points, spin-polarised): from 14 s (bands at 20 k-points) to 18 s (bands at 73 k-points) on 16 vCPUs (AMD EPYC), summing to 46 s.", "PBEsol+U DFPT Γ-point phonons, permittivity and Born charges with their ground state (18 atoms, 256 k-points, further k-points of its own for the field's response, spin-polarised): 4.2 min on 16 vCPUs (Intel Xeon).", "Together these used 9.3 vCPU-hours."]}}